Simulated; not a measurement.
{"formula": "CaRuGa4", "space_group": "Pmma", "property": "optical response and colour of a metal", "method": {"name": "r²SCAN", "program": "dft", "known_error": "In our tests on 21 metals, its reflectance near 633 nm missed the measured one by 4 percentage points in the median, but by 19 to 28 in copper, TiN and AuAl₂, and in an earlier test by 38 in VN."}, "notes": ["The spectrum is that of independent particles, without local fields or spin–orbit coupling. The free electrons' damping isn't calculated, but taken as 0.1 eV. The transitions between bands are smeared by 0.1 eV, and their lifetimes, which would smooth peaks and dips, are left out.", "A reflectance is a flat surface's at normal incidence, and the colour is that of its mirror reflection in daylight. They and ε are means over polarisations. The film is free-standing and has that mean ε, and the sunlight is AM1.5G. The sphere is far smaller than the wavelength, and a value for a range is a mean over photon energy. The dip is the lowest clear local minimum from 390 to 750 nm, and its place is only rough.", "The lowest plasmon is taken as the first energy at which ε₁ rises through zero with an ε₂ under 2, or under 5 if that zero is sharp. The strongest peak of energy loss can lie far higher. Over 8 eV ε₁ often grazes zero, so the plasmon can be many eV wide, and another zero could have counted. Its energy hasn't been tested against measurement."], "structure": {"cell": {"a": 7.74, "b": 4.051, "c": 7.002}, "sites": [["Ca", "2e", 0.25, 0, 0.3747], ["Ru", "2e", 0.25, 0, 0.805], ["Ga", "2a", 0, 0, 0], ["Ga", "2f", 0.25, 0.5, 0.0509], ["Ga", "4j", 0.0685, 0.5, 0.6849]], "relaxed_in": "r²SCAN", "starting_structure": "a calculated one from the Alexandria database"}, "values": {"unscreened_plasma_energy_of_free_electrons_eV": 4.04, "least_unscreened_plasma_energy_over_polarisations_eV": 2.58, "polarisation_of_plasmon_and_onset": "along b", "lowest_plasmon_eV": 14.2, "interband_onset_eV": null, "reflectance_percent": {"450 nm": 53, "550 nm": 50, "633 nm": 49, "650 nm": 50}, "permittivity_at_633_nm": {"ε1": 5.9, "ε2": 20}, "dip_in_reflectance": {"wavelength_nm": 580, "reflectance_percent": 48}, "interband_ε2": {"0.5 eV": 46, "0.75 eV": 23, "1 eV": 16, "1.25 eV": 17, "1.5 eV": 18, "2 eV": 19, "3 eV": 16, "5 eV": 10}, "colour_CIELAB": {"L*": 76, "a*": -2, "b*": -3, "C*": 4}, "sunlight_absorbed_by_an_opaque_piece_percent": 46, "daylight_through_a_10_nm_film_percent": 21, "width_of_hyperbolic_range_eV": 0.0, "absorption_of_a_small_sphere_in_water_um2_per_um3": {"400 to 700 nm": 13, "700 to 1350 nm": 6.4}, "mean_interband_ε2_from_800_to_2500_nm": 21}, "ground_state": {"method": "r²SCAN", "program": "dft", "energy_above_hull_meV_per_atom": 82, "magnetic_order": "none"}, "notes_on_the_results": {"notes": ["The free electrons' plasma energy is 4.04 eV (4.0 along a, 5.2 along b and 2.6 along c). The plasmon is given for light polarised along b, where the crystal conducts best. That polarisation's ε₁ first rises through zero at 1.40 eV, but with an ε₂ of 14 that is too damped to count as a plasmon. The lowest zero that is sharp, or has little loss, is the plasmon at 14.20 eV.", "Up to 8 eV, the mean ε₂ of the transitions between bands has a local peak of 25 at 2.4 eV. For light polarised along b, the ε₂ of the transitions between bands is already over 1 at 0.3 eV, the lowest energy that is looked at, so no onset is given. A clear window, in which it stays under 1 just above the plasmon, is looked for only where the plasmon lies under 5 eV.", "At 633 nm, by axis, ε is 6.2 + 22i along a, 3.7 + 13i along b and 7.9 + 24i along c. Depending on the polarisation, it reflects 52% along a, 43% along b and 53% along c, a contrast of 10 points.", "The absorption of a small sphere of it in water has no strong, clear peak between 0.5 and 5 eV, but rises to 52 μm² per μm³ by 5 eV. The sphere's plasmon needs ε₁ near −3.5 and a small ε₂.", "From 2.43 eV to 3.38 eV, ε₁ is negative for one polarisation and positive for another, and that is the widest of several such stretches. But to count as hyperbolic it has to be larger in size than ε₂ in both, and no such range is 0.05 eV wide. Within that stretch it comes nearest at 2.53 eV, where ε is −1.4 + 23i along a, 3.4 + 19i along b and −4.4 + 25i along c."]}, "run_times": {"this_property": ["r²SCAN single point with independent-particle optics (12 atoms, 270 k-points, 135-point k-mesh for the optics, 165 bands, k·p interpolation between the k-points): 3.3 min on 4 vCPUs (Intel Xeon)."]}}